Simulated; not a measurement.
{"formula": "Cs2IrBr6", "space_group": "Fm-3m", "property": "band gap", "method": {"name": "HSE06, without phonons or spin–orbit coupling", "program": "The DFT code (and the DFT code for the ground state's spin–orbit coupling)", "known_error": "In our one test on a magnet of a 4d or 5d metal HSE06's gap was about 2 eV wider than the measured one, and in 44 magnetic insulators of 3d metals it missed by 0.7 eV on average."}, "notes": ["The least direct gap is taken within one spin.", "HSE06 with spin–orbit coupling isn't set up here for magnets.", "Spin–orbit coupling, which is left out, may change this gap.", "An atomic sphere holds only a third to three quarters of a 4d or 5d ion's spin.", "The remaining notes are on the crystal's structure and ground state.", "The ground state's two gaps alone don't show whether spin–orbit coupling has inverted the bands.", "Without a U, r²SCAN+rVV10 can turn an insulating oxide or halide with moments into a metal.", "The magnetic orders were compared without spin–orbit coupling, which is strong on Ir, and can change which is lowest.", "r²SCAN+rVV10 can give a metal moments that are too large, or that the real one lacks, and can choose the wrong order."], "caution": "The crystal's structure or ground state is in some doubt; see the notes after the results.", "structure": {"cell": {"a": 10.554}, "sites": [["Cs", "8c", 0.25, 0.25, 0.25], ["Ir", "4a", 0, 0, 0], ["Br", "24e", 0.2357, 0, 0]], "relaxed_in": "r²SCAN+rVV10", "starting_structure": "a calculated one, made by putting other elements into a structure from the Materials Project or the Crystallography Open Database and relaxing it with the learned potential PET-OMat"}, "values": {"band_gap_eV": 1.03, "gap_type": "indirect", "valence_top_at": "X", "conduction_bottom_at": "Γ", "least_direct_gap_eV": 1.25, "least_direct_gap_at": "Γ", "band_gap_with_spin_orbit_eV": null, "sizes_of_the_largest_moments_within_atomic_spheres_μB": {"Ir": 0.65}}, "ground_state": {"method": "r²SCAN+rVV10", "program": "The DFT code, and the DFT code for spin–orbit coupling, in r²SCAN's locally collinear form", "energy_above_hull_meV_per_atom": 0, "band_gap_eV": 0.0, "band_gap_with_spin_orbit_eV": 0.17, "magnetic_order": "ferromagnetic", "kind_of_order_is_decided_in_this_method": false}, "notes_on_the_results": {"notes": ["Both edges belong to the minority spin.", "The structure was relaxed as a metal's, since r²SCAN+rVV10 leaves it no gap.", "The remaining notes are on the crystal's structure and ground state.", "The magnetic order is undecided, since the lowest states are too close to rank with confidence.", "A distortion to a lower symmetry strains the crystal by up to 0.3% and shifts atoms by up to 0.01 Å, which is averaged out in the structure that is given.", "Spin–orbit coupling takes the ground state's largest spin moment from 0.57 to 0.14 μB.", "The run with the coupling has a gap of 0.17 eV, and the ground state has none without it, where one under 0.05 eV counts as none.", "With spin–orbit coupling, Ir's spin density can point many ways within each atom, and r²SCAN has no unique form for that. The run with it takes the locally collinear form, which follows the spin's direction at each point. The gap and Ir's spin can depend strongly on that choice, and on the code. The projected form, which is the DFT code's default and takes only the spin along one axis, tends to give narrower gaps, and the multicollinear form wider ones. None is known to be the most accurate."]}, "run_times": {"this_property": ["HSE06 single point with band energies, 2 runs (9 atoms, 4×4×4 k-mesh, spin-polarised): 30 s (bands at 1 k-point) and 49 s (bands at 3 k-points) on 16 vCPUs (Intel Xeon)."]}}